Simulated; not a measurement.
{"title": "Dissociative adsorption, on bare Pt(111): SiCl₄ dissociates at its bond to Cl", "sort": "dissociative adsorption", "process": "Steps of this sort occur in chemical vapour and atomic layer deposition. These molecules and this surface are one of many combinations that were calculated for comparison, and need not be a working process.", "equation": "SiCl₄ → SiCl₃* + Cl*", "notation": "A star marks what is bound to the surface.", "surface": "bare Pt(111)", "molecules": ["SiCl₄, silicon tetrachloride"], "series": [{"series": "on several surfaces: SiCl₄ dissociates at its bond to Cl", "what_changes": "the surface", "here": "bare Pt(111)"}, {"series": "on bare Pt(111): MCl₄ dissociates at its bond to Cl", "what_changes": "the central atom M", "here": "Si"}, {"series": "on bare Pt(111): SiL₄ dissociates at its bond to L", "what_changes": "the ligand L", "here": "Cl"}, {"series": "on bare Pt(111): a precursor of Si dissociates at its bond to Cl", "what_changes": "the rest of the precursor", "here": "SiCl₄"}], "method": {"slab": "The slab was cut from the bulk crystal, with 4 atomic layers. The lowest 2 are held at the bulk's places. The cell has r²SCAN+rVV10's own lattice constants. For this record DFT relaxed all but the 32 held atoms of the slab's 64 (Pt₆₄), in a periodic cell of 11.10 by 11.10 Å at 120° (1.07 nm²) that is 25 Å high.", "dft": "Plane-wave PAW DFT in our DFT code, with a cutoff of 570 eV (around which the plane waves fade out), a 3×3 mesh of k-points centred on Γ, Gaussian smearing of 0.2 eV and a dipole correction. Each gas is one molecule in a box, at the same cutoff. Structures were converged on r²SCAN+rVV10's own forces, to 0.03 eV/Å unless a doubt says otherwise, by our optimiser, in which a learned potential only chooses the next point. Each energy is then a single point with a search for lower electronic states, magnetic ones included. The values in rev-vdW-DF2 and RPBE are such single points on r²SCAN+rVV10's structures, and not those methods' own minima or saddles. RPBE has no dispersion term, so can put a state that dispersion binds, as it does a large adsorbed molecule, far too high.", "search": "Paths were searched with the potential PET-MAD (PET-MAD-S 1.6, learned from r²SCAN without spin), with D3(BJ) added. From 6 choices of reacting atoms it relaxed 199 poses with the bonds half made, tried to climb from 34 of them to saddles, and drove the bonds from 20 other starts, and found 23 paths, repeats included. The choices were of these sorts: over one Pt atom; with the molecule's Si brought to a Pt atom bonded to nine Pt, and its Cl to a Pt atom bonded to nine Pt; with only the ligand brought to a Pt atom bonded to nine Pt. A second learned potential made 147 further searches for saddles and relaxed 200 poses of the adsorbed gas. The path that is given began as the second potential's proposal. 5 of the lowest paths were then tried in DFT. The record gives one that runs downhill from the gas if there is one, and otherwise the lowest, preferring those without side reactions. Each saddle has a negative curvature in DFT, and was followed down on both sides. A lower path, or another reaction altogether, may exist. Any barrier between the gas and the path's start wasn't searched for in DFT.", "zero_point_terms": "They are harmonic, from the vibrations of 7 atoms at and around the reacting bonds, with all the others held. Each is for r²SCAN+rVV10's own states, and needn't suit a method whose value is between others.", "warnings": "The optimiser's points go through the program's interface for dynamics, which can warn of a trajectory's energy whenever the search jumps to an unrelated structure. A real change of electronic state at a given structure shows against its single point, and is then listed as a doubt."}, "known_errors": ["This sort of step missed our check against measurements. Against 10 barriers from the gas to the dissociation of H₂, CH₄ and NH₃ on elemental metals, derived from experiments, r²SCAN+rVV10 was off by 0.34 eV on average (55% of their mean size), and too low in 9. Of 24 differences over 0.3 eV between those cases, r²SCAN+rVV10 had the right sign in 24, and was off by 0.26 eV (35%) on average. Most of the references are for a rigid face, where ours relaxes. That of H₂ on Ru is on the way in from the gas, where ours is a later saddle. No precursor was checked.", "In 97 random steps of this kind, searched with one potential, a second search with twice the tries found a path more than 0.1 eV lower, or one with no barrier, in 16, where barriers averaged 0.9 eV. Three slower ones hadn't ended, and neither search can find a mechanism that wasn't among its routes.", "On our structures, mostly of non-metals, VASP's single points repeated 133 of r²SCAN+rVV10's barriers to 0.008 eV on average (1% of their mean size), and 159 reaction energies to 0.012 eV (1%). A finer k-mesh moved such values by under 0.01 eV on average (under 1%), and by 0.17 eV at most.", "Energies are electronic ones, extrapolated to no smearing, with no zero-point, thermal or entropy terms and no spin–orbit coupling. They hold for this slab and coverage, and the slab's size wasn't varied for this case."], "doubts": ["Some of these results are doubtful; see the notes after them."], "reacting_bonds": {"site_and_mechanism": "with the molecule's Si brought to a Pt atom bonded to nine Pt, and its Cl to a Pt atom bonded to nine Pt", "bonds_to_break": ["Si65–Cl67"], "pairs_that_the_search_drew_together": ["Si65–Pt60", "Cl67–Pt57"]}, "outcome": "One saddle was found on the path.", "values": [{"quantity": "barrier", "definition": "The energy of the saddle less that of the path's start.", "eV": {"r²SCAN+rVV10": 0.02, "rev-vdW-DF2": 0.02, "RPBE": -0.01}, "agreement": "The slab's 2 methods with dispersion span 0.00 eV.", "zero_point_term_to_add_eV": {"r²SCAN+rVV10": 0.0}}, {"quantity": "saddle's energy from the gas", "definition": "The energy of the saddle less that of the reactants apart. It's negative where the saddle lies below the gas's level.", "eV": {"r²SCAN+rVV10": -0.64, "rev-vdW-DF2": -0.39, "RPBE": 1.2}, "agreement": "The slab's 2 methods with dispersion agree on the sign, and span 0.25 eV, or 39% of r²SCAN+rVV10's value. RPBE, without dispersion, has the opposite sign to r²SCAN+rVV10.", "zero_point_term_to_add_eV": {"r²SCAN+rVV10": -0.02}}, {"quantity": "reverse barrier", "definition": "The energy of the saddle less that of the path's end.", "eV": {"r²SCAN+rVV10": 1.05, "rev-vdW-DF2": 0.87, "RPBE": 0.88}, "agreement": "The slab's 2 methods with dispersion span 0.18 eV, or 17% of r²SCAN+rVV10's value.", "zero_point_term_to_add_eV": {"r²SCAN+rVV10": -0.02}}, {"quantity": "largest rise", "definition": "Each method's own largest rise from one state to a later one, between the reactants and the products, among the states that it calculated. In r²SCAN+rVV10 it's from the path's start to the saddle.", "eV": {"r²SCAN+rVV10": 0.02, "rev-vdW-DF2": 0.02, "RPBE": 1.21}, "agreement": "The slab's 2 methods with dispersion span 0.00 eV.", "zero_point_term_to_add_eV": {"r²SCAN+rVV10": 0.0}}, {"quantity": "adsorption energy", "definition": "The energy of the path's start less that of the reactants apart. It's negative where the gas binds, before it reacts. Only places near the reacting sites were searched.", "eV": {"r²SCAN+rVV10": -0.67, "rev-vdW-DF2": -0.41, "RPBE": 1.21}, "agreement": "The slab's 2 methods with dispersion agree on the sign, and span 0.26 eV, or 39% of r²SCAN+rVV10's value. RPBE, without dispersion, has the opposite sign to r²SCAN+rVV10.", "zero_point_term_to_add_eV": {"r²SCAN+rVV10": -0.01}}, {"quantity": "reaction energy", "definition": "The energy of the path's end less that of the reactants apart. It's negative where the step releases energy. The product is the minimum in which this path ends, and may not be the lowest.", "eV": {"r²SCAN+rVV10": -1.69, "rev-vdW-DF2": -1.26, "RPBE": 0.32}, "agreement": "The slab's 2 methods with dispersion agree on the sign, and span 0.43 eV, or 25% of r²SCAN+rVV10's value. RPBE, without dispersion, has the opposite sign to r²SCAN+rVV10.", "zero_point_term_to_add_eV": {"r²SCAN+rVV10": 0.0}}, {"quantity": "reaction energy to the lowest product found", "definition": "The same equation's energy, to the lowest product of a separate search over sites and conformers, which a learned potential proposed and DFT relaxed. No path to that product was calculated. This case's series take this value. Its route or site, before it relaxed: with only the ligand brought to a Pt atom bonded to nine Pt. In it Si65 is bonded to Cl66, Cl69, Cl68 and Pt57; Cl67 is bonded to Pt64, Pt59 and Pt60.", "eV": {"r²SCAN+rVV10": -1.83, "rev-vdW-DF2": -1.39, "RPBE": 0.14}, "agreement": "The slab's 2 methods with dispersion agree on the sign, and span 0.44 eV, or 24% of r²SCAN+rVV10's value. RPBE, without dispersion, has the opposite sign to r²SCAN+rVV10."}], "rate_constants": {"about": "log₁₀ of rates in s⁻¹ over one saddle at one site, by harmonic transition-state theory. Each takes its method's energies, and r²SCAN+rVV10's quantum vibrations of the atoms that the zero-point terms cover, with those under 50 cm⁻¹ raised to that. The spread is that of the methods with dispersion. It isn't the whole error, since tunnelling, other paths, anharmonic motion and the other atoms' entropy are left out. None is given where a barrier is too low for the theory, or from a molecule that the method binds by under 3kT. They haven't been checked against measurements, and aren't rates of growth or etching.", "tables": [{"of": "From the gas over the saddle. It's for a free site and an ideal gas at 1 Torr, and holds while adsorbed molecules mostly desorb again. None is given where they would mostly fill the site.", "rates": [{"celsius": 300, "log10_per_second": {"r²SCAN+rVV10": null, "rev-vdW-DF2": 4.3, "RPBE": -9.7}}, {"celsius": 400, "log10_per_second": {"r²SCAN+rVV10": null, "rev-vdW-DF2": 3.9, "RPBE": -8.0}}]}, {"of": "Backwards from the path's end over the saddle.", "rates": [{"celsius": 100, "log10_per_second": {"r²SCAN+rVV10": -1.6, "rev-vdW-DF2": 0.8, "RPBE": 0.6}, "spread_in_decades": 2.4}, {"celsius": 200, "log10_per_second": {"r²SCAN+rVV10": 1.3, "rev-vdW-DF2": 3.2, "RPBE": 3.1}, "spread_in_decades": 1.9}, {"celsius": 300, "log10_per_second": {"r²SCAN+rVV10": 3.3, "rev-vdW-DF2": 4.8, "RPBE": 4.7}, "spread_in_decades": 1.5}, {"celsius": 400, "log10_per_second": {"r²SCAN+rVV10": 4.6, "rev-vdW-DF2": 6.0, "RPBE": 5.9}, "spread_in_decades": 1.4}]}]}, "states": {"about": "All of these are r²SCAN+rVV10's, unless a key names another method. An atom's number is its place in the cell, and a bonded neighbour is any atom within about 1.3 times the sum of the covalent radii, which at a saddle can be a mere contact. Energies count from the surface before the step, with any arriving gas far away. An imaginary wavenumber is from DFT's curvature along a direction that the optimiser's model gave, so its size is a lower limit. Where a molecule has no bound empty level, its LUMO is a state of its box. A d band's centre is taken from 10 eV below the Fermi level to 5 eV above. The dipole is the whole cell's, and is positive where its positive end is on top.", "in_order": [{"state": "the surface before the step", "is": "a minimum", "bonded_neighbours_Å": {"Pt57": "9 Pt at 2.78 to 2.79", "Pt60": "9 Pt at 2.77 to 2.79"}, "bader_charges_e": {"Pt57": -0.05, "Pt60": -0.05}, "work_function_eV": 5.82, "d_band_centres_from_the_fermi_level_eV": {"Pt57": -2.42, "Pt60": -2.43}, "dipole_e_Å": 0.0}, {"state": "the arriving gas", "is": "a molecule of SiCl₄", "lengths_Å": {"Si65–Cl67": 2.02}, "bonded_neighbours_Å": {"Si65": "Cl69 2.02, Cl68 2.02, Cl67 2.02, Cl66 2.02", "Cl67": "Si65 2.02"}, "bader_charges_e": {"Si65": 3.03, "Cl67": -0.76}, "homo_lumo_gap_eV": {"r²SCAN+rVV10": 7.08}}, {"state": "the path's start", "is": "a minimum", "energy_eV": -0.67, "lengths_Å": {"Si65–Cl67": 2.27, "Si65–Pt60": 2.31, "Cl67–Pt57": 2.43}, "bonded_neighbours_Å": {"Pt57": "Cl67 2.43, 9 Pt at 2.78 to 2.85", "Pt60": "Si65 2.31, 9 Pt at 2.78 to 2.83", "Si65": "Cl68 2.09, Cl67 2.27, Cl69 2.28, Cl66 2.28, Pt60 2.31", "Cl67": "Si65 2.27, Pt57 2.43"}, "bader_charges_e": {"Pt57": 0.08, "Pt60": -0.47, "Si65": 2.53, "Cl67": -0.55, "sum over the atoms from the gas": 0.18}, "work_function_eV": 5.66, "dipole_e_Å": 0.09, "other_bonds_since_the_reactants": "Pt55–Cl66 and Pt64–Cl69 formed"}, {"state": "the saddle", "is": "a saddle", "energy_eV": -0.64, "lengths_Å": {"Si65–Cl67": 2.37, "Si65–Pt60": 2.31, "Cl67–Pt57": 2.37}, "imaginary_wavenumber_per_cm": 36, "bonded_neighbours_Å": {"Pt57": "Cl67 2.37, 9 Pt at 2.77 to 2.84", "Pt60": "Si65 2.31, 9 Pt at 2.77 to 2.86", "Si65": "Cl68 2.08, Cl66 2.15, Cl69 2.36, Cl67 2.37, Pt60 2.31", "Cl67": "Si65 2.37, Pt57 2.37"}, "bader_charges_e": {"Pt57": 0.1, "Pt60": -0.47, "Si65": 2.52, "Cl67": -0.49, "sum over the atoms from the gas": 0.16}, "work_function_eV": 5.74, "dipole_e_Å": 0.05, "other_bonds_since_the_reactants": "Pt55–Cl66 and Pt64–Cl69 formed"}, {"state": "the path's end", "is": "a minimum", "energy_eV": -1.69, "lengths_Å": {"Si65–Cl67": 3.75, "Si65–Pt60": 2.26, "Cl67–Pt57": 2.52}, "bonded_neighbours_Å": {"Pt57": "Cl67 2.52, 9 Pt at 2.69 to 2.98", "Pt60": "Si65 2.26, 9 Pt at 2.76 to 2.89", "Si65": "Cl66 2.05, Cl68 2.06, Cl69 2.08, Pt60 2.26", "Cl67": "Pt53 2.41, Pt56 2.48, Pt57 2.52"}, "bader_charges_e": {"Pt57": 0.05, "Pt60": -0.65, "Si65": 2.77, "Cl67": -0.31, "sum over the atoms from the gas": 0.24}, "work_function_eV": 5.79, "dipole_e_Å": 0.02, "other_bonds_since_the_reactants": "Pt53–Cl67 and Pt56–Cl67 formed"}]}, "structures": {"about": "Positions in Å of the reacting groups and the atoms that hold them, with the vacuum along +z. The slab is periodic in its plane, so two bonded atoms may be printed a cell apart. The minima and saddles are r²SCAN+rVV10's.", "the path's start": "Pt53 2.75 6.40 12.79; Pt55 5.56 1.58 12.88; Pt56 4.12 4.01 12.75; Pt57 5.55 6.40 12.88; Pt60 6.94 3.99 12.86; Pt64 9.72 4.00 12.88; Si65 6.94 4.00 15.18; Cl66 5.78 2.04 15.24; Cl67 5.82 5.97 15.25; Cl68 6.95 3.99 17.27; Cl69 9.22 4.00 15.25", "the saddle": "Pt53 2.77 6.41 12.78; Pt55 5.59 1.60 12.85; Pt56 4.16 3.99 12.75; Pt57 5.57 6.41 12.87; Pt60 6.98 4.03 12.89; Pt64 9.77 4.00 12.87; Si65 6.99 4.05 15.20; Cl66 5.93 2.20 15.48; Cl67 5.56 5.93 15.19; Cl68 7.23 4.47 17.23; Cl69 9.33 3.73 15.19", "the path's end": "Pt53 2.66 6.48 12.79; Pt55 5.57 1.56 12.81; Pt56 4.16 3.90 12.80; Pt57 5.64 6.47 12.78; Pt60 6.99 3.99 12.93; Pt64 9.75 4.00 12.80; Si65 7.38 3.98 15.16; Cl66 6.02 2.83 16.18; Cl67 4.06 5.64 14.56; Cl68 7.33 5.86 16.01; Cl69 9.25 3.26 15.71"}, "notes_on_the_results": {"doubts": ["The program warned of the electronic state or energy of the lowest product (unconfirmed nonmagnetic state).", "The program warned of the electronic state or energy of the surface before the step (unconfirmed nonmagnetic state).", "The program warned of the electronic state or energy of the path's start (unconfirmed nonmagnetic state).", "The program warned of the electronic state or energy of the saddle (unconfirmed nonmagnetic state).", "The program warned of the electronic state or energy of the path's end (unconfirmed nonmagnetic state)."]}, "run_times": ["search for the step's paths with the learned potential PET-MAD and D3(BJ) (69 atoms): 2,570 s on 16 vCPUs (AMD EPYC).", "first guesses at the step's saddles with the learned potential PET-MAD and D3(BJ) (69 atoms): 311 s on 16 vCPUs (AMD EPYC).", "searches for saddles and their ends with a learned potential, and not DFT, 3 runs (69 atoms): 28 to 424 s each on one shared H100.", "turning groups about their bonds, with no energies: 2 s on 4 vCPUs (AMD EPYC).", "relaxations with a learned potential, and not DFT, 2 runs (69 atoms): 18 to 33 s each on one shared H100.", "checks of the proposed structures with the learned potential PET-MAD and D3(BJ), 2 runs (69 atoms): 18 to 114 s each on 8 vCPUs (AMD EPYC, Intel Xeon).", "r²SCAN+rVV10 relaxation in our DFT code, with the learned potential PET-MAD choosing the steps, 8 runs (64 to 69 atoms): 84 to 493 s each on 16 vCPUs (AMD EPYC, Intel Xeon).", "r²SCAN+rVV10 single point in our DFT code, with a search for lower electronic states, 11 runs (64 to 69 atoms): 1,506 to 5,513 s each on 16 vCPUs (AMD EPYC, AMD EPYC 9755, Intel Xeon).", "r²SCAN+rVV10 relaxation of a molecule in our DFT code, with the learned potential PET-MAD choosing the steps (5 atoms): 47 s on 8 vCPUs (Intel Xeon).", "r²SCAN+rVV10 single point of a molecule in our DFT code, with a search for lower electronic states (5 atoms): 54 s on 8 vCPUs (Intel Xeon).", "r²SCAN+rVV10 search for saddles and their ends in our DFT code, with the learned potential PET-MAD choosing the steps (69 atoms): 3,058 s on 16 vCPUs (Intel Xeon).", "search for the lowest product with the learned potential PET-MAD and D3(BJ) (69 atoms): 244 s on 16 vCPUs (AMD EPYC).", "rev-vdW-DF2 single point in our DFT code, with a search for lower electronic states, 2 runs (64 to 69 atoms): 333 to 893 s each on 16 vCPUs (AMD EPYC, Intel Xeon).", "RPBE single point in our DFT code, with a search for lower electronic states, 2 runs (64 to 69 atoms): 292 to 472 s each on 16 vCPUs (AMD EPYC, Intel Xeon).", "rev-vdW-DF2 single point of a molecule in our DFT code, with a search for lower electronic states (5 atoms): 34 s on 8 vCPUs (AMD EPYC 9755).", "RPBE single point of a molecule in our DFT code, with a search for lower electronic states (5 atoms): 15 s on 8 vCPUs (AMD EPYC).", "rev-vdW-DF2 single points on 3 structures in our DFT code, with a search for lower electronic states (69 atoms): 2,049 s on 16 vCPUs (Intel Xeon).", "RPBE single points on 3 structures in our DFT code, with a search for lower electronic states (69 atoms): 1,644 s on 16 vCPUs (Intel Xeon 6975P-C).", "r²SCAN+rVV10 force constants by finite differences in our DFT code, 4 runs (64 to 69 atoms): 392 to 2,875 s each on 16 vCPUs (AMD EPYC, AMD EPYC 9755, Intel Xeon, Intel Xeon 6975P-C).", "r²SCAN+rVV10 force constants by finite differences in our DFT code (5 atoms): 119 s on 8 vCPUs (AMD EPYC)."]}